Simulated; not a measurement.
{"series": "Substitutional Pd at the 30° Shockley partial in diamond-cubic elements", "what_changes": "the host", "about": "These values are gathered from the members' own records, and the series may have further members that aren't given here. A pair of members is compared in the methods that have both. The methods disagree on it if two put it in opposite orders, each by more than any stated margin, and it's otherwise too close to tell if one is within that margin. Signs are counted likewise. A percentage is null where the mean size is within the margin. Agreement between methods doesn't show that they're right.", "quantities": [{"quantity": "the binding energy at the best place found, with the Fermi level at mid-gap unless a note says otherwise, in eV (positive for attraction)", "methods_and_checks": ["Plane-wave PAW DFT, on periodic arrays of dislocations 1 to 4 nm apart. r²SCAN relaxed the structures, and the other methods are single points. This kind of calculation missed its small check against measurements. In Si, r²SCAN binds neutral O 44% and neutral B 90% more strongly than measured, and neutral Au 53% more weakly, though measurements average over sites. A weaker check of sites, mostly against images of nitride alloys, passed with 9 of 10: in eight cases in GaN, AlN and diamond (four from one experiment) r²SCAN puts the solute on the observed side of the core, as its size alone would, and in GaN it picks the dislocation that gathers more Al, but not the one that gathers more Mg. Binding energies in other hosts, and the charge levels, are unchecked."], "members": [{"member": "Si", "r²SCAN": 1.19, "HSE06": 1.33, "dielectric-dependent r²SCAN hybrid": 1.26}, {"member": "Ge", "note": "Its charge is −1 at the core and 0 in the perfect crystal. Its record lists doubts.", "r²SCAN": 1.01, "HSE06": 1.22, "dielectric-dependent r²SCAN hybrid": 1.1}], "agreement": {"margin": 0.03, "all methods": {"on_each_member's_sign": {"agree": 2, "disagree": 0}, "on_each_pair's_order": {"agree": 1, "disagree": 0}}, "HSE06 against r²SCAN": {"on_each_member's_sign": {"agree": 2, "disagree": 0}, "on_each_pair's_order": {"agree": 1, "disagree": 0}, "mean_difference": 0.175, "mean_absolute_difference_as_percent_of_the_mean_size": 15.9, "mean_absolute_difference_in_changes_between_members_as_percent_of_their_mean_size": 38.9}, "dielectric-dependent r²SCAN hybrid against r²SCAN": {"on_each_member's_sign": {"agree": 2, "disagree": 0}, "on_each_pair's_order": {"agree": 1, "disagree": 0}, "mean_difference": 0.08, "mean_absolute_difference_as_percent_of_the_mean_size": 7.3, "mean_absolute_difference_in_changes_between_members_as_percent_of_their_mean_size": 11.1}}}]}